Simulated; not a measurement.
{"formula": "Gd2ZnO4", "space_group": "C2/m", "property": "band gap and magnetic moments under pressure", "method": {"name": "r²SCAN, from cells of slightly less and more volume with the shape and atoms relaxed, at 0 K", "program": "dft", "known_error": "In our tests of r²SCAN on nine mostly stiff crystals without moments, the gap's dE/d ln V was on average 1.0 eV from the measured one and its dE/dP 7 meV per GPa, though a soft crystal's error per GPa can be many times that, and those tests say nothing of a magnet's slopes."}, "notes": ["The remaining notes are on the crystal's structure and ground state.", "The gap in r²SCAN is typically 20 to 30% too narrow, by our tests.", "r²SCAN can choose the wrong magnetic order, or give one to a crystal that really has none."], "caution": "Some of these results are doubtful; see the notes after them.", "values": {"gap_slope_with_pressure_meV_per_GPa": null, "gap_slope_with_log_volume_eV": null, "least_direct_gap_slope_with_log_volume_eV": null, "log_moment_slope_with_log_volume": 0.02, "hydrostatic_bulk_modulus_GPa": 119}, "structure": {"cell": {"a": 13.507, "b": 3.605, "c": 9.823, "beta": 120.53}, "sites": [["Gd", "4i", 0.1136, 0, 0.4515], ["Gd", "4i", 0.3444, 0, 0.1867], ["Zn", "4i", 0.3458, 0, 0.7865], ["O", "4i", 0.0796, 0, 0.6546], ["O", "4i", 0.2551, 0, 0.3655], ["O", "4i", 0.2966, 0, 0.9298], ["O", "4i", 0.4525, 0, 0.7212]], "relaxed_in": "r²SCAN", "starting_structure": "a guess, made by putting other elements into another crystal's structure, and relaxing or resizing it with learned potentials"}, "ground_state": {"method": "r²SCAN", "program": "dft", "energy_above_hull_meV_per_atom": 53, "band_gap_eV": 3.45, "magnetic_order": "antiferromagnetic", "kind_of_order_is_decided_in_this_method": false}, "notes_on_the_results": {"notes": ["With 2% less and more volume (steps of 0.02 in ln V), and the shape and atoms relaxed, in the same magnetic order, the pressure changes by +2.46 and −2.28 GPa, which is a bulk modulus of 119 GPa. Each 1% of volume changes a by 0.27%, b by 0.42% and c by 0.11%, and the angles too.", "The r²SCAN gap changes by +25 meV when squeezed and by −34 meV when stretched. Those make no single slope. The squeezed side alone gives a dE/d ln V of −1.26 eV and the stretched side −1.70, and neither counts as a result.", "The least direct gap changes by +25 meV when squeezed and by −34 meV when stretched. Those make no single slope. The squeezed side alone gives a dE/d ln V of −1.26 eV and the stretched side −1.70, and neither counts as a result.", "The integral of the spin density's size, which is 2.02 μB per atom, changes by −0.03% when squeezed and by +0.03% when stretched, so d ln m/d ln V is 0.02.", "The remaining notes are on the crystal's structure and ground state.", "The magnetic order is undecided, since the lowest states are too close to rank with confidence."]}, "run_times": {"this_property": ["r²SCAN relaxation in a fixed cell, 7 runs (28 atoms, 96 k-points, spin-polarised): from 41 s (3 steps) to 74 s (5 steps) on 16 vCPUs (AMD EPYC), summing to 6.6 min.", "r²SCAN single point with band energies, 3 runs (28 atoms, 96 k-points, bands at 32 k-points, spin-polarised): 25 to 32 s each on 16 vCPUs (AMD EPYC), summing to 88 s.", "Together these used 2.2 vCPU-hours."]}}